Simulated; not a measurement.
{"formula": "BaAg2SiS4", "space_group": "I222", "property": "phonon spectrum", "method": {"name": "harmonic phonons by finite displacements in r²SCAN", "program": "The DFT code for the forces and phonopy 4.13 for the dynamical matrices, with our own scripts for the force constants, their interpolation and the sums", "known_error": "In our tests of r²SCAN on insulators without moments, the highest optical frequency at Γ, without any longitudinal shift, was typically 1.3% from the measured one (91 crystals) and the entropy at 298 K 1.2% (62), with nine in ten within about 6 and 4%, but one soft polar mode was 30% too low. Those tests had phonopy's usual interpolation, and not this one, which hasn't been tested against measurement. It's least sure for the softest sound waves, which it can make too stiff or too soft, and so for the displacements, above all in layers, chains or molecules."}, "notes": ["The force constants are from frozen waves at 5 distinct wavevectors, on a superlattice that is at least 12 Å across.", "The LO–TO splitting is from Born charges and ε∞ found by perturbation theory with r²SCAN.", "The optical frequencies at Γ are without the shift of the longitudinal modes.", "The sums over the modes are given whether or not the crystal survives to each temperature, and leave out anharmonicity and thermal expansion.", "An instability between the calculated wavevectors could be missed, as could a weak one to a uniform strain.", "The Debye temperature is that of a Debye spectrum with the same mean frequency, and can lie far from the usual one, which rests on the sound waves.", "Wavevectors q are in the reciprocal axes of the conventional cell.", "The remaining notes are on the crystal's structure and ground state.", "r²SCAN puts Cu's and Ag's filled d levels too high, so such a compound's gap is typically 0.6 to 1.1 eV too narrow, and can close."], "values": {"has_imaginary_modes": false, "highest_frequency_cm-1": 536, "optical_frequencies_at_gamma_cm-1": [30, 50, 55, 58, 62, 82, 120, 123, 143, 163, 191, 196, 222, 242, 263, 274, 290, 392, 491, 501, 510], "highest_longitudinal_frequency_at_gamma_cm-1": 536, "frequencies_at_zone_boundary_cm-1": {"q = (1/2, 1/2, 0)": [29, 39, 39, 50, 53, 59, 76, 81, 97, 113, 132, 139, 145, 183, 197, 228, 262, 263, 270, 277, 394, 509, 510, 516], "q = (0, 0, 1)": [32, 40, 46, 46, 63, 74, 79, 83, 93, 134, 135, 137, 156, 168, 207, 212, 254, 270, 270, 282, 393, 509, 521, 521], "q = (0, 1/2, 1/2)": [33, 37, 49, 51, 56, 64, 68, 72, 102, 107, 140, 149, 149, 192, 201, 203, 256, 260, 272, 289, 393, 500, 509, 527], "q = (1/2, 0, 1/2)": [34, 37, 45, 51, 58, 63, 80, 86, 98, 105, 125, 143, 154, 174, 193, 230, 262, 265, 274, 274, 395, 499, 516, 522]}, "dispersion_cm-1": {"(ζ, 0, 0)": {"ζ = 0": [0, 0, 0, 30, 50, 55, 57, 65, 82, 120, 123, 158, 163, 191, 198, 222, 242, 263, 283, 290, 392, 491, 510, 530], "ζ = 1/4*": [23, 28, 31, 51, 52, 54, 66, 75, 78, 119, 123, 153, 160, 176, 193, 228, 254, 261, 282, 283, 394, 496, 512, 526], "ζ = 1/2*": [34, 37, 41, 52, 53, 68, 72, 79, 92, 123, 130, 142, 153, 167, 199, 227, 261, 265, 270, 278, 395, 506, 515, 518], "ζ = 3/4*": [35, 39, 42, 50, 63, 70, 79, 79, 85, 131, 136, 138, 154, 193, 195, 207, 256, 267, 274, 277, 394, 511, 516, 520], "ζ = 1": [32, 40, 46, 46, 63, 74, 79, 83, 93, 134, 135, 137, 156, 168, 207, 212, 254, 270, 270, 282, 393, 509, 521, 521]}, "(0, ζ, 0)": {"ζ = 0": [0, 0, 0, 30, 50, 55, 58, 62, 93, 123, 143, 146, 166, 191, 196, 222, 242, 263, 274, 297, 392, 491, 501, 536], "ζ = 1/4*": [26, 27, 29, 45, 51, 57, 61, 62, 90, 123, 141, 144, 161, 194, 196, 214, 246, 259, 275, 295, 393, 495, 503, 532], "ζ = 1/2*": [34, 35, 46, 50, 56, 66, 68, 81, 86, 124, 138, 145, 154, 193, 199, 201, 255, 257, 274, 290, 393, 502, 509, 526], "ζ = 3/4*": [34, 39, 47, 48, 58, 73, 78, 83, 91, 128, 137, 142, 160, 170, 204, 208, 254, 267, 271, 284, 393, 507, 516, 522], "ζ = 1": [32, 40, 46, 46, 63, 74, 79, 83, 93, 134, 135, 137, 156, 168, 207, 212, 254, 270, 270, 282, 393, 509, 521, 521]}, "(0, 0, ζ)": {"ζ = 0": [0, 0, 0, 30, 50, 56, 57, 62, 82, 120, 143, 153, 163, 191, 196, 222, 242, 272, 274, 290, 392, 501, 510, 523], "ζ = 1/4*": [20, 23, 31, 33, 51, 59, 60, 63, 86, 123, 143, 144, 162, 193, 197, 210, 250, 271, 273, 289, 393, 502, 512, 521], "ζ = 1/2*": [32, 33, 40, 42, 55, 59, 67, 84, 91, 130, 132, 141, 159, 185, 200, 202, 259, 267, 272, 287, 393, 506, 516, 520], "ζ = 3/4*": [32, 39, 44, 45, 61, 67, 76, 88, 93, 131, 136, 137, 162, 165, 204, 209, 258, 268, 271, 284, 393, 508, 520, 520], "ζ = 1": [32, 40, 46, 46, 63, 74, 79, 83, 93, 134, 135, 137, 156, 168, 207, 212, 254, 270, 270, 282, 393, 509, 521, 521]}}, "density_of_states": {"bin_width_cm-1": 40, "percent_of_modes": [9, 22, 9, 14, 8, 5, 14, 2, 0, 4, 0, 0, 10, 3]}, "mean_frequency_cm-1": 195, "mean_frequency_by_element_cm-1": {"Ag": 68, "Ba": 80, "Si": 387, "S": 239}, "debye_temperature_of_the_mean_frequency_K": 374, "widest_gap_cm-1": 96, "branch_groups": [{"branches": 16, "range_cm-1": [0, 231], "kinetic_energy_percent": {"S": 40, "Ag": 36, "Ba": 19}}, {"branches": 4, "range_cm-1": [242, 297], "kinetic_energy_percent": {"S": 87}}, {"branches": 1, "range_cm-1": [392, 395], "kinetic_energy_percent": {"S": 100}}, {"branches": 3, "range_cm-1": [491, 536], "kinetic_energy_percent": {"Si": 63, "S": 37}}], "zero_point_energy_meV_per_atom": 36.2, "vibrational_free_energy_meV_per_atom": {"50 K": 35, "100 K": 29, "200 K": 7, "298 K": -26, "600 K": -167, "1000 K": -413}, "vibrational_entropy_J_per_K_mol_atoms": {"50 K": 6.8, "100 K": 15.1, "200 K": 27.5, "298 K": 36.1, "600 K": 52.6, "1000 K": 65.1}, "isochoric_heat_capacity_J_per_K_mol_atoms": {"50 K": 9.2, "100 K": 15.0, "200 K": 20.4, "298 K": 22.5, "600 K": 24.3, "1000 K": 24.7}, "isochoric_specific_heat_at_298_K_J_per_g_K": 0.353, "mean_on_site_force_constant_N_per_m": {"Ag": 48, "Ba": 60, "Si": 295, "S": 135}, "rms_displacement_along_one_axis_at_298_K_Å": {"Ag": 0.179, "Ba": 0.114, "Si": 0.095, "S": 0.111}, "rms_displacement_along_one_axis_at_0_K_Å": {"Ag": 0.056, "Ba": 0.042, "Si": 0.049, "S": 0.055}, "rms_displacement_by_axis_at_298_K_Å": {"Ag": {"a": 0.13, "b": 0.162, "c": 0.231}, "Ba": {"a": 0.121, "b": 0.116, "c": 0.104}, "Si": {"a": 0.091, "b": 0.095, "c": 0.1}, "S": {"a": 0.103, "b": 0.108, "c": 0.119}}}, "structure": {"cell": {"a": 6.692, "b": 6.915, "c": 8.014}, "sites": [["Ag", "4i", 0, 0, 0.2962], ["Ba", "2b", 0.5, 0, 0], ["Si", "2d", 0, 0.5, 0], ["S", "8k", 0.1831, 0.3179, 0.151]], "relaxed_in": "r²SCAN", "starting_structure": "a calculated one, made by putting other elements into a structure from the Materials Project or the Crystallography Open Database and relaxing it with the learned potential PET-OMat"}, "ground_state": {"method": "r²SCAN", "program": "dft", "energy_above_hull_meV_per_atom": 0, "magnetic_order": "none"}, "notes_on_the_results": {"notes": ["For the interpolation, each force constant, apart from the dipoles' part, which is summed by Ewald's method, is shared among its pair's periodic images, with weights that fall as the seventh power of their distance, and the shares are then adjusted to meet Born and Huang's conditions of rotational invariance and zero stress. That leaves the modes at the superlattice's own wavevectors as they were calculated.", "The zone's boundary is listed only where a wave doubles the cell. The softest mode there has 81% of its kinetic energy on Ag and 16% on Ba, and moves the atoms mostly along c. Ag moves furthest.", "The dispersion's lines are in the reciprocal axes of the conventional cell, and run from Γ up to the wave that doubles the primitive cell. A point with * is interpolated, which is least sure for the lowest branches, and can make a real mode imaginary, or an imaginary one real. At ζ = 0 the longitudinal modes have their shift for that direction."]}, "run_times": {"this_property": ["r²SCAN single point, 15 runs (8 atoms, 128 k-points): 15 to 22 s each on 4 vCPUs (AMD EPYC), summing to 4.7 min.", "r²SCAN single point, 43 runs (16 atoms, 64 k-points): 9 to 16 s each on 16 vCPUs (AMD EPYC), summing to 9.1 min.", "r²SCAN DFPT permittivity and Born charges with their ground state (8 atoms, 96 k-points, further k-points of its own for the field's response): 15 s on 16 vCPUs (AMD EPYC).", "phonopy, phonon spectrum and thermal properties from given force constants (8 atoms): 3 s on 4 vCPUs (AMD EPYC).", "phonopy, phonon spectrum and thermal properties from given force constants (8 atoms): 20 s on 1 vCPU (Intel Xeon).", "phonopy, phonon density of states from given force constants (8 atoms): 9 s on 1 vCPU (Intel Xeon).", "phonopy, phonon dispersion from given force constants (8 atoms): 1 s on 1 vCPU (Intel Xeon).", "Together these used 2.8 vCPU-hours."]}}